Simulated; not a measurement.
{"material": "amorphous N₅₀Ta₃₆Si₁₄", "nominal_atomic_percent": {"N": 50.0, "Si": 14.0, "Ta": 36.0}, "how_its_cells_were_made": "The learned potential PET-MAD-S 1.6 cooled 6 melts of about 100 atoms (starting temperature 3600 to 3900 K) at 79 to 86 K/ps, with its pressure corrected to DFT's, to 45% of their starting temperature, and then to 300 K in a few ps. VASP, in r²SCAN at one k-point, without spin, then relaxed each glass's atoms and volume at 0 K. Springs keep nitrogen atoms from pairing while a cell is hot, so a real melt might lose that nitrogen as gas. So fast a quench leaves more disorder than a real glass has, and the composition may really crystallise or unmix. A quench can leave far fewer Si–N bonds than a sputtered film has.", "cell": "Number 5 of 6. One cell's values scatter about the glass's.", "atoms_in_the_cell": {"N": 50, "Si": 14, "Ta": 36}, "structure": {"method": "A learned potential's quench, relaxed in r²SCAN by VASP.", "cubic_cell_side_angstrom": 10.809, "positions_angstrom": {"N": [[9.56, 8.04, 5.7], [4.81, 9.62, 6.62], [3.78, 8.86, 1.22], [8.63, 7.99, 8.54], [6.94, 1.92, 0.22], [2.08, 6.13, 6.94], [0.51, 6.02, 4.63], [7.64, 3.57, 8.8], [6.18, 4.43, 0.49], [3.63, 4.43, 4.1], [4.51, 5.82, 9.6], [3.68, 10.61, 9.56], [0.05, 3.15, 3.45], [1.08, 5.61, 0.36], [3.47, 5.58, 1.37], [6.92, 5.94, 8.18], [9.84, 0.13, 5.73], [0.1, 6.73, 8.82], [0.44, 0.0, 1.17], [9.07, 6.39, 2.62], [5.07, 9.28, 3.61], [6.24, 10.2, 0.34], [9.51, 1.26, 8.29], [7.13, 10.67, 5.24], [9.5, 1.92, 0.76], [4.73, 7.25, 5.89], [2.17, 8.12, 4.64], [0.97, 8.77, 7.11], [1.79, 8.88, 10.28], [5.88, 8.08, 9.4], [9.72, 5.31, 6.83], [8.49, 5.67, 10.62], [6.4, 7.12, 1.33], [2.02, 3.46, 5.85], [10.07, 3.85, 9.33], [4.98, 2.69, 9.1], [10.59, 8.14, 0.83], [4.43, 4.76, 6.93], [6.56, 0.21, 8.37], [1.23, 2.31, 10.71], [2.22, 4.24, 8.76], [9.0, 10.07, 10.41], [5.06, 1.97, 6.42], [6.87, 7.07, 4.23], [10.27, 9.31, 3.46], [7.84, 9.5, 2.52], [8.04, 3.95, 2.02], [3.32, 7.75, 8.38], [7.55, 1.42, 2.91], [4.95, 2.06, 3.53]], "Si": [[8.32, 8.53, 6.86], [1.5, 6.96, 3.53], [2.68, 4.54, 7.06], [4.45, 4.82, 2.58], [9.1, 2.95, 8.17], [7.28, 4.13, 5.16], [0.37, 9.31, 2.02], [2.16, 0.63, 3.58], [2.33, 0.4, 6.13], [2.89, 2.34, 0.78], [2.0, 4.69, 1.53], [9.4, 3.75, 6.08], [0.9, 3.21, 9.26], [0.52, 1.43, 7.74]], "Ta": [[10.0, 6.28, 0.95], [4.41, 0.42, 7.58], [0.57, 1.96, 1.87], [8.85, 2.91, 3.54], [7.01, 5.63, 2.66], [0.23, 6.79, 6.6], [6.06, 2.86, 1.95], [6.43, 6.16, 10.38], [3.16, 9.17, 3.16], [0.57, 9.65, 5.22], [0.34, 1.8, 5.17], [8.71, 10.81, 3.96], [5.14, 6.62, 7.85], [4.05, 8.64, 10.02], [1.43, 4.4, 4.13], [5.1, 1.21, 10.45], [6.47, 1.76, 4.81], [10.56, 0.67, 10.12], [8.69, 7.86, 3.84], [3.06, 8.51, 6.48], [2.5, 10.58, 0.72], [5.95, 3.51, 7.51], [5.21, 5.56, 4.98], [8.05, 0.39, 1.09], [8.1, 0.37, 7.01], [8.93, 5.81, 8.62], [6.07, 8.74, 5.27], [7.28, 9.52, 9.39], [1.77, 10.04, 8.58], [2.03, 7.5, 1.08], [8.29, 3.43, 0.05], [4.32, 4.07, 10.53], [1.99, 6.29, 9.14], [3.64, 2.34, 5.0], [10.34, 8.61, 9.64], [6.06, 8.95, 1.88]]}}, "density": {"method": "The volume that VASP's r²SCAN gave after the learned potential's quench.", "known_error": "Against 31 measured amorphous metals it was 3% high on average, and its root-mean-square error in a change was 9%.", "g_per_cm3": 10.0}, "resistivity": {"method": "Calculated by the Kubo–Greenwood formula, in r²SCAN without spin, by our plane-wave PAW DFT code, at 500 eV on a shifted 3×3×3 mesh. The formula's delta function is broadened to a half-width of 0.1 eV at 1/e of its height. The conductivity is averaged over the axes. The structure is VASP's relaxed one, with no thermal motion, so the temperature enters only by the Fermi function. Spin–orbit coupling, localisation beyond the cell, and a real sample's impurities, voids and surfaces are left out.", "known_error": "Our check covered only alloys that are at least half metal, which this isn't. One paper's six films of Ta, W or Mo, with over half Si and N, came out at 0.4 to 1.1 of their measured values.", "cautions": ["Some of these results are doubtful; see the notes after them."], "at_300_k_microohm_cm": 650.0, "at_other_broadenings_microohm_cm": {"0.05 eV": 778.0, "0.2 eV": 580.0, "0.4 eV": 527.0}, "notes_on_the_results": {"cautions": ["In this cell, the program found no broadening at which the conductivity is level at 300 K."]}}, "density_of_states": {"method": "Our sums over the same levels, in r²SCAN without spin, by our plane-wave PAW DFT code, each broadened by exp(−x²/s²) with s = 0.15 eV, and counting both spins.", "known_error": "It wasn't checked against measurements. A measured Sommerfeld coefficient is larger than the bare one, by the electrons' coupling to vibrations and spins.", "at_the_fermi_level_per_ev_and_atom": 0.21}, "run_times": ["r²SCAN ground state and Kubo–Greenwood sums in our DFT code (100 atoms): 139 s on 16 vCPUs (AMD EPYC)."]}